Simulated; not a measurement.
{"formula": "LaMgPd2Ge2", "space_group": "P-3m1", "property": "surface energy and work function", "of": {"face": "(1 0 -1 2)", "termination": "Ge, with LaMgPd2 at 0.58 Å beneath it as cut"}, "method": {"name": "r²SCAN on a slab", "program": "dft", "known_error": "In our r²SCAN tests, work functions were 0.2 eV too low on average and up to 0.7 (37 faces of 16 crystals), and five elements' mean surface energies within 21% of measurement; compounds' are untested."}, "notes": ["The surface stress is rough: in our test on one face of a metal, it went from 0.8 to 1.9 N/m with the mesh and the thickness.", "The cut breaks 8.9 La–Pd (3.49 Å), 8.9 Mg–Ge (2.97 Å), 8.9 Pd–Ge (2.55 to 2.72 Å), 4.4 La–Ge (3.20 Å), 4.4 La–Mg (3.56 Å) and 4.4 Mg–Pd (2.76 Å) bonds per nm², for the two new faces together.", "The slab is bare and stoichiometric. A learned potential (PET-OMat) chose its cut and starting positions, from which r²SCAN relaxed it. A reconstruction may have been missed, and no other thickness was tried."], "structure": {"cell": {"a": 4.353, "c": 7.126}, "sites": [["La", "1a", 0, 0, 0], ["Mg", "1b", 0, 0, 0.5], ["Pd", "2d", "1/3", "2/3", 0.3392], ["Ge", "2d", "1/3", "2/3", 0.7213]], "relaxed_in": "r²SCAN", "starting_structure": "a calculated one from the Alexandria database", "slab": {"atoms": 30, "thickness_A": 12.9, "surface_cell": {"a": 4.35, "b": 10.37, "gamma": 90.0}}}, "values": {"surface_energy_J_per_m2": 0.96, "work_function_eV": 3.98, "tensile_surface_stress_averaged_over_directions_N_per_m": 1.4, "outer_atoms_move_out_from_slab_middle_A": {"Ge": -0.09}}, "ground_state": {"method": "r²SCAN", "program": "dft", "energy_above_hull_meV_per_atom": 13, "magnetic_order": "none"}, "run_times": {"this_property": ["The learned potential PET-OMat, first guess at the structure, which DFT may not use (6 atoms): 8 s on 4 vCPUs (AMD EPYC).", "The learned potential PET-OMat, screening and relaxations of candidate slabs, 3 runs (at most 112 atoms): from 28 s (1 face) to 4.0 min (12 faces) on 16 vCPUs (AMD EPYC), summing to 5.2 min.", "r²SCAN relaxation in a fixed cell, 6 runs (cell with vacuum): from 9 s (12 atoms, 81 k-points, 4 steps) to 98 s (48 atoms, 27 k-points, 7 steps) on 16 vCPUs, summing to 5.3 min.", "r²SCAN single point, 8 runs: from 25 s (24 atoms, 104 k-points, cell with vacuum) to 92 s (48 atoms, 52 k-points, cell with vacuum) on 16 vCPUs (AMD EPYC), summing to 5.8 min.", "r²SCAN single point, 4 runs: from 32 s (6 atoms, 1,690 k-points) to 3.7 min (6 atoms, 1,872 k-points) on 4 vCPUs (Intel Xeon), summing to 7.5 min.", "Together these used 4.9 vCPU-hours.", "These runs were for 6 cuts of its faces together."]}}